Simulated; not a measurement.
{"formula": "La4CoCl5", "space_group": "C2/m", "property": "refractive index and optical absorption", "method": {"name": "r²SCAN+rVV10 by independent particles, moved to HSE06's gap, without excitons, local fields, phonons or spin–orbit coupling", "program": "dft", "known_error": "In our tests on 54 crystals with direct gaps over 1.2 eV, it missed the refractive index measured below the gap by 3% on average, while Abbe numbers were about a quarter too high, and absorption near the edge was often only half the measured."}, "notes": ["r²SCAN+rVV10 misplaces the f levels of La, so the transitions from or to them are unreliable.", "The onsets share the error of HSE06's gap. In our tests on eight compounds of Cr, Fe, Co or Ni without moments, HSE06's gap was always wider than the measured one, by 0.5 to 2.3 eV, about as much as it lay above plain r²SCAN's.", "Coordinates of k are in the reciprocal axes of the conventional cell."], "caution": "Some of these results are doubtful; see the notes after them.", "structure": {"cell": {"a": 17.016, "b": 4.635, "c": 7.814, "beta": 123.44}, "sites": [["La", "4i", 0.147, 0, 0.0419], ["La", "4i", 0.4358, 0, 0.6834], ["Co", "2a", 0, 0, 0], ["Cl", "2c", 0, 0, 0.5], ["Cl", "4i", 0.2609, 0, 0.6676], ["Cl", "4i", 0.3597, 0, 0.1963]], "relaxed_in": "r²SCAN+rVV10", "starting_structure": "a calculated one from the Alexandria database"}, "values": {"refractive_index_at_long_wavelengths": 3.07, "electronic_permittivity": 9.4, "refractive_index_at_589_nm": 2.72, "refractive_index_at_589_nm_by_polarisation": {"at 50° from c": 2.45, "at 16° from a": 2.74, "along b": 2.95}, "birefringence_at_long_wavelengths": 0.5, "birefringence_at_589_nm": 0.503, "abbe_number": null, "onset_of_direct_absorption_at_1_per_μm_eV": 0.91, "onset_above_band_gap_eV": 0.42, "onset_of_direct_absorption_at_10_per_μm_eV": 1.1, "direct_absorption_at_589_nm_per_μm": 19, "efficiency_of_an_ideal_solar_cell_0.5_μm_thick_by_direct_absorption_percent": 10.9}, "ground_state": {"method": "r²SCAN+rVV10", "program": "dft", "energy_above_hull_meV_per_atom": 22, "magnetic_order": "none"}, "notes_on_the_results": {"notes": ["Every transition is moved up by 0.35 eV, which makes the least direct gap 0.76 eV, as in HSE06. The band gap in HSE06 is 0.49 eV, and without phonons nothing is absorbed between the two.", "The transition across r²SCAN+rVV10's least direct gap, at a point near k = (0.45, 0, −0.37), is forbidden or nearly so: its Kane energy 2|p|²/m is under 0.01 eV. No transition at that point up to 3.0 eV higher has a mean Kane energy of 1 eV.", "Some polarisation reaches 1 per μm at 0.87 eV, and at 1.05 eV all of them do, a spread of 0.18 eV. The first polarisation lies at 13° from a and the last at 15° from c, 84° apart.", "Up to 8 eV, the mean ε₂, smoothed by 0.1 eV, has peaks of 6.7 at 1.3 eV and 7.0 at 4.4 eV.", "Light of 589 nm lies above the direct gap, so the index there is the real part of a complex one, which we haven't tested and which can change fast with the wavelength. The mean index doesn't rise from 656 nm to 486, where it is 2.79 and 2.69, so it has no Abbe number.", "Sunlight (AM1.5G) offers 66.8 mA/cm² above the band gap of 0.49 eV, of which a film 500 nm thick on a mirror, with no reflection at its front, absorbs 52.7 by direct transitions. With only the radiative loss of a perfect absorber with that gap, a film's efficiency would be 10.9%.", "Where absorption is strong near so narrow a direct gap, a small error in that gap changes the index greatly, even at long wavelengths. So the index, the permittivity and any birefringence may be far off.", "If this gap lies between the filled and the empty d levels of Co, HSE06 may overstate it, since in pyrite it sets such levels over 1 eV farther apart than GW does (Zhang and Jiang, 2021, Front. Chem. 9, 747972). The onsets would then be too high, and the index too low.", "The remaining notes are on the crystal's structure and ground state.", "The crystal's relaxation moved far from the starting structure.", "In r²SCAN+rVV10, a gap as narrow as this crystal's is often half the real one, or less."]}, "run_times": {"this_property": ["HSE06 single point with band energies, 2 runs (10 atoms, 72 k-points): 39 s (bands at 10 k-points) and 58 s (bands at 6 k-points) on 16 vCPUs (Intel Xeon).", "HSE06 single point (10 atoms, 72 k-points): 15 s on 16 vCPUs (AMD EPYC).", "r²SCAN+rVV10 single point with independent-particle optics (10 atoms, 135 k-points, 148 bands, k·p interpolation between the k-points): 3.2 min on 4 vCPUs (Intel Xeon).", "r²SCAN+rVV10 single point with independent-particle optics (10 atoms, 135 k-points, 1 k-point for the optics, 67 empty bands): 71 s on 4 vCPUs (Intel Xeon).", "Together these used 47 vCPU-minutes."]}}